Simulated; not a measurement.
{"formula": "Nb3VMo4", "space_group": "Pmmm", "property": "plasma frequency and Fermi velocity", "method": {"name": "r²SCAN", "program": "The DFT code and BoltzTraP2 26.3.1", "known_error": "In our tests on 28 metals, its plasma frequencies missed the measured ones by 13% in the median and were mostly too high, most of all in the magnets Fe and FeSn, at 1.7 and 2.6 times the measured."}, "notes": ["BoltzTraP2 interpolated the bands from 1815 irreducible k-points. The sums over the Fermi surface are at 300 K, without spin–orbit coupling. The plasma frequency is Drude's, unscreened. All electrons are taken to have one mean free path λ, which isn't calculated. Correlations that make electrons heavier are left out."], "structure": {"cell": {"a": 3.189, "b": 4.503, "c": 8.973}, "sites": [["Nb", "1a", 0, 0, 0], ["Nb", "2r", 0, 0.5, 0.2551], ["V", "1c", 0, 0, 0.5], ["Mo", "1f", 0.5, 0.5, 0], ["Mo", "1h", 0.5, 0.5, 0.5], ["Mo", "2s", 0.5, 0, 0.2588]], "relaxed_in": "r²SCAN", "starting_structure": "a calculated one from the Alexandria database"}, "values": {"plasma_frequency_eV": 7.47, "rms_fermi_velocity_1e5_m_per_s": 7.7, "resistivity_times_mean_free_path_1e-16_ohm_m2": 7.16, "lowest_plasma_frequency_eV": 6.58, "highest_plasma_frequency_eV": 8.11, "resistivity_times_mean_free_path_along_best_axis_1e-16_ohm_m2": 6.13, "resistivity_times_mean_free_path_along_worst_axis_1e-16_ohm_m2": 9.12}, "ground_state": {"method": "r²SCAN", "program": "dft", "energy_above_hull_meV_per_atom": 25, "magnetic_order": "none"}, "notes_on_the_results": {"notes": ["The plasma frequency is 8.11 eV along a, 7.65 along b and 6.58 along c, with a root mean square of 7.47. On their own k-mesh, these sums have 0.58 states per eV and atom at the Fermi level.", "The resistivity times λ is 6.13 × 10⁻¹⁶ Ω m² along a, 6.85 along b and 9.12 along c, with a harmonic mean of 7.16."]}, "run_times": {"this_property": ["r²SCAN single point with band energies (8 atoms, 324 k-points, bands at 115 k-points): 16 s on 4 vCPUs (AMD EPYC).", "r²SCAN single point with band energies, 7 runs (8 atoms, 324 k-points): from 10 s (bands at 276 k-points) to 16 s (bands at 907 k-points) on 16 vCPUs, summing to 87 s.", "BoltzTraP2, band interpolation and Boltzmann transport, 4 runs (8 atoms, 9 bands): from 12 s (276 irreducible k-points) to 27 s (1,815 irreducible k-points) on 4 vCPUs (AMD EPYC), summing to 66 s.", "Together these used 29 vCPU-minutes."]}}